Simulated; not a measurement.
{"material": "amorphous SiO₂/largely crystalline HfO₂ with an oxide layer of 75% Ti and 25% Yb", "family": "dipole layers between amorphous silica and largely crystalline hafnia", "design": {"dopant": "Ti", "codopant": "Yb", "share": 25}, "added_cations_1e14_per_cm2": {"Ti": 5.44, "Yb": 1.81}, "method": "Learned potentials made this structure. NEP89 quenched the two films, and PET-MAD relaxed them, and then, with every mass set to 25 u, melted the middle of the stack at 5000 K, held it at 3200 K for 4.5 ps, cooled it to 1400 K in 9 ps and then to 100 K, and relaxed it. r²SCAN in VASP at 420 eV (PAW, Γ point, dipole correction) then relaxed it for up to 12 steps, towards 0.12 eV/Å. Atoms tagged 0 stayed where the potentials put them, and those tagged 2 moved as one body. A threshold shift is the vacuum step of a blank, which is the same stack with a layer of HfO₂, less this stack's. The learned potential is poor for open 4f shells, so it melted Lu in place of Yb, and only the DFT relaxation tells the two apart. There Yb is trivalent, with its 4f electrons held in the core, so their levels are left out of the gap. Our DFT code has no PAW file of Eu, Gd or Yb with 4f in the core, so VASP calculated these cells. The undoped ones are our DFT code's.", "check_against_measurements": "This method missed its check: for six elements, differences between mean shifts were 0.32 V off, where 0.25 was allowed and predicting no change gives 0.44. That supports a large change's direction, and not its size. The other quantities are unchecked. Measured with Ti alone, in other stacks: about +0.25 V for 1 nm of its oxide (Maeng et al., Applied Physics Letters 96, 082905, 2010). No measured shift was compared for Yb.", "limits": "There is no silicon channel, gate metal or fixed charge, and the layer was put at the interface by hand. The potentials have no explicit long-range electrostatics. PET-MAD's energies favour large dipoles more than r²SCAN's do, so it probably exaggerates differences between layers. The slab's free faces can set its gap. The melt's height is fixed by an assumed volume for each oxide, which the added thickness mostly repeats.", "note": "This is one small glass. Its step scatters from glass to glass by 0.6 to 1.2 V, depending on the layer, so only the mean of many is a prediction. A state's shares are of its weight inside VASP's PAW spheres, and another division would give other shares.", "zero_of_the_shifts": "The blank only adds HfO₂ to HfO₂, which should shift nothing, yet its vacuum step lies 0.26 ± 0.05 V from that of the stack with no layer, for an unknown cause. So the zero of these shifts is unsure by about that much, and those from the blank were mostly more negative than the measured ones. This layer's mean shift is negative from the blank and positive from the stack with no layer, so the calculation doesn't show which way it moves a threshold.", "threshold_shift_of_all_cells_V": {"mean": -0.087, "standard_error": 0.07, "cells": 126, "mean_from_the_stack_with_no_layer": 0.182}, "r2SCAN": {"vacuum_step_hafnia_less_silica_eV": -1.589, "slab_gap_eV": 3.373, "highest_filled_state_shares": {"O": 0.92, "Si": 0.0, "Hf": 0.06, "Ti": 0.02, "Yb": 0.01}, "lowest_empty_state_shares": {"O": 0.09, "Si": 0.0, "Hf": 0.05, "Ti": 0.86, "Yb": 0.0}, "threshold_shift_V": -0.796, "largest_force_left_eV_per_angstrom": 0.268, "dopants": {"Ti": {"effective_coordination_number": 4.24, "oxygen_bond_angstrom": 1.874, "share_of_its_oxygens_on_Si": 0.17, "share_of_its_oxygens_on_Hf": 0.79}, "Yb": {"effective_coordination_number": 6.01, "oxygen_bond_angstrom": 2.264, "share_of_its_oxygens_on_Si": 0.36, "share_of_its_oxygens_on_Hf": 0.55}}, "Si_O_Si_bridges": 44, "oxygens_on_one_Si": 8, "O_O_bonds": 0}, "structure_from_the_learned_potentials": {"cell_angstrom": [10.5, 10.5, 29.0], "elements": "O Si Si Si O O O Si O O O Si Si O Si O Si Si Si O Si O O Si O O O Si Si O O O O O Si O O Si O O Si O O O O Si O O Si O O O O Si O Si O O O Si Si O O Si O O O O O O O O Hf O O Hf O O O O Hf O O Hf Hf O Hf O O O Hf O Hf O O O O O Hf O Hf O O O Hf O O Hf O O Hf Hf O O Hf O O O O Hf Hf O O O O Hf O Hf O O Hf O O O Hf O O O Hf O Hf O O Hf O O O Ti O Ti Yb Ti O O O Ti Ti O O O O O O O O Yb Ti", "tags": "11100011111001000110111001011001110001011000001100101011000001110010000121212211121221122211111221212111221211112122221122111122221211222222112111111111111111111111111", "positions_angstrom": [[4.999, 2.688, 11.846], [4.184, 4.065, 11.454], [6.671, 7.004, 9.153], [1.159, 3.825, 5.994], [6.919, 7.622, 6.01], [6.469, 1.469, 6.231], [2.744, 3.434, 12.04], [9.089, 0.989, 11.515], [4.414, 8.769, 16.608], [7.536, 0.849, 11.1], [3.34, 1.151, 13.373], [8.874, 3.632, 6.319], [10.361, 4.846, 8.494], [9.761, 9.022, 16.019], [3.841, 4.795, 5.798], [1.033, 4.197, 7.58], [7.846, 0.888, 6.908], [7.053, 1.52, 9.704], [4.295, 0.258, 9.881], [4.77, 3.497, 5.399], [8.25, 4.436, 10.329], [9.962, 1.007, 10.134], [0.256, 8.045, 12.909], [8.081, 8.376, 6.893], [1.217, 0.791, 8.23], [9.424, 2.225, 12.47], [1.856, 8.238, 7.411], [3.945, 6.476, 13.263], [0.515, 10.446, 9.5], [8.982, 2.022, 6.613], [10.392, 9.069, 8.863], [8.161, 4.587, 11.94], [4.862, 9.819, 11.028], [5.835, 7.509, 10.413], [2.26, 1.358, 7.128], [3.602, 4.779, 7.397], [3.718, 9.927, 8.621], [2.018, 1.04, 14.342], [2.317, 4.683, 5.205], [7.524, 3.071, 9.814], [3.527, 1.945, 12.023], [7.567, 8.204, 8.453], [1.594, 2.268, 5.979], [10.159, 4.002, 5.368], [4.715, 6.122, 5.476], [6.066, 3.047, 6.282], [4.607, 5.339, 12.296], [5.48, 1.272, 9.458], [0.318, 7.854, 7.887], [0.245, 6.421, 8.66], [1.189, 9.834, 10.916], [8.157, 9.908, 6.352], [1.194, 5.081, 16.081], [4.162, 3.597, 8.339], [3.34, 3.628, 15.395], [5.331, 8.42, 11.656], [7.372, 3.883, 5.757], [3.384, 2.216, 7.94], [7.768, 0.681, 8.494], [3.17, 9.232, 7.245], [5.41, 7.195, 6.486], [4.12, 4.186, 9.843], [7.562, 5.74, 9.641], [0.536, 9.521, 12.398], [5.585, 6.609, 8.001], [2.811, 0.039, 6.351], [3.17, 1.171, 10.643], [9.612, 7.793, 6.766], [8.996, 4.578, 7.642], [4.389, 8.449, 6.554], [5.712, 3.369, 7.854], [3.96, 7.783, 12.31], [4.248, 10.437, 23.366], [7.27, 3.585, 18.035], [5.721, 10.438, 21.981], [2.815, 10.288, 19.67], [2.956, 8.694, 23.738], [8.241, 6.936, 21.787], [9.494, 6.371, 17.017], [7.185, 8.772, 20.212], [0.463, 8.7, 17.552], [8.244, 3.437, 21.788], [6.238, 5.104, 16.318], [4.249, 3.437, 23.369], [6.833, 5.19, 22.273], [1.832, 8.619, 20.197], [0.365, 5.194, 17.99], [5.716, 6.938, 21.979], [0.15, 1.687, 23.789], [0.149, 8.688, 23.792], [3.709, 2.2, 16.742], [9.478, 5.374, 19.549], [8.471, 3.445, 19.656], [7.226, 1.708, 20.127], [1.716, 5.064, 19.881], [2.995, 10.438, 21.78], [5.396, 8.686, 23.794], [9.465, 8.572, 18.985], [9.5, 3.437, 23.369], [1.343, 10.407, 18.257], [1.582, 5.192, 22.267], [2.029, 1.676, 20.145], [8.036, 0.324, 14.945], [8.143, 3.601, 14.884], [1.586, 1.689, 22.266], [0.465, 6.94, 21.976], [1.421, 6.985, 18.271], [6.836, 1.687, 22.274], [4.162, 0.514, 18.269], [9.37, 0.578, 17.816], [3.452, 7.123, 16.078], [8.264, 7.063, 19.636], [5.72, 3.438, 21.982], [7.018, 5.09, 20.146], [1.585, 8.69, 22.264], [0.47, 10.439, 21.975], [0.147, 5.189, 23.792], [5.394, 5.189, 23.795], [4.275, 5.266, 20.035], [3.027, 3.54, 19.662], [9.498, 6.938, 23.369], [8.247, 10.431, 21.788], [6.904, 6.822, 18.182], [9.802, 1.653, 20.023], [4.238, 8.664, 19.381], [8.235, 0.028, 19.607], [2.993, 3.44, 21.785], [9.503, 10.435, 23.368], [8.207, 5.19, 23.742], [8.21, 1.69, 23.744], [7.664, 6.642, 16.153], [2.953, 5.194, 23.738], [7.209, 8.536, 15.918], [5.617, 2.171, 16.06], [6.834, 8.688, 22.272], [2.989, 6.947, 21.783], [0.468, 3.44, 21.976], [2.957, 1.69, 23.737], [4.246, 6.939, 23.367], [5.397, 1.687, 23.795], [3.013, 6.888, 19.599], [9.976, 3.309, 18.135], [8.207, 8.687, 23.745], [5.694, 5.095, 18.528], [4.005, 6.282, 17.802], [1.659, 7.975, 15.921], [1.988, 2.867, 17.975], [8.25, 10.082, 16.458], [6.492, 8.604, 12.713], [9.097, 3.813, 13.31], [8.145, 8.89, 13.798], [1.822, 4.169, 14.595], [4.523, 3.374, 18.328], [4.763, 6.791, 14.62], [8.592, 6.837, 14.411], [5.2, 9.496, 18.002], [0.339, 1.666, 18.543], [2.594, 0.796, 15.82], [0.066, 4.786, 13.691], [9.454, 10.094, 12.3], [1.181, 10.364, 13.622], [1.179, 2.438, 14.366], [6.937, 10.228, 17.988], [2.498, 6.018, 13.92], [9.866, 4.345, 9.952], [0.259, 6.815, 14.613], [6.899, 3.38, 16.197]]}, "structure_after_r2SCAN": {"cell_angstrom": [10.5, 10.5, 29.0], "elements": "O Si Si Si O O O Si O O O Si Si O Si O Si Si Si O Si O O Si O O O Si Si O O O O O Si O O Si O O Si O O O O Si O O Si O O O O Si O Si O O O Si Si O O Si O O O O O O O O Hf O O Hf O O O O Hf O O Hf Hf O Hf O O O Hf O Hf O O O O O Hf O Hf O O O Hf O O Hf O O Hf Hf O O Hf O O O O Hf Hf O O O O Hf O Hf O O Hf O O O Hf O O O Hf O Hf O O Hf O O O Ti O Ti Yb Ti O O O Ti Ti O O O O O O O O Yb Ti", "tags": "11100011111001000110111001011001110001011000001100101011000001110010000121212211121221122211111221212111221211112122221122111122221211222222112111111111111111111111111", "positions_angstrom": [[5.184, 2.558, 11.791], [4.346, 3.927, 11.438], [6.7, 6.975, 9.124], [1.159, 3.825, 5.994], [6.919, 7.622, 6.01], [6.469, 1.469, 6.231], [2.984, 3.311, 12.231], [9.175, 1.008, 11.595], [4.88, 8.322, 16.392], [7.636, 0.812, 11.123], [3.626, 0.888, 13.346], [8.874, 3.632, 6.319], [10.361, 4.846, 8.494], [10.224, 8.322, 15.85], [3.841, 4.795, 5.798], [1.033, 4.197, 7.58], [7.846, 0.888, 6.908], [7.1, 1.486, 9.746], [4.348, 0.202, 9.882], [4.77, 3.497, 5.399], [8.272, 4.421, 10.305], [10.063, 1.021, 10.21], [0.217, 7.91, 12.808], [8.081, 8.376, 6.893], [1.217, 0.791, 8.23], [9.402, 2.308, 12.516], [1.856, 8.238, 7.411], [4.362, 6.299, 13.203], [0.541, 10.438, 9.495], [8.982, 2.022, 6.613], [10.392, 9.069, 8.863], [8.214, 4.658, 11.902], [4.935, 9.766, 11.035], [5.872, 7.472, 10.384], [2.26, 1.358, 7.128], [3.602, 4.779, 7.397], [3.718, 9.927, 8.621], [2.273, 0.693, 14.266], [2.317, 4.683, 5.205], [7.527, 3.053, 9.839], [3.741, 1.795, 12.063], [7.567, 8.204, 8.453], [1.594, 2.268, 5.979], [10.159, 4.002, 5.368], [4.715, 6.122, 5.476], [6.066, 3.047, 6.282], [4.896, 5.243, 12.102], [5.531, 1.217, 9.471], [0.318, 7.854, 7.887], [0.245, 6.421, 8.66], [1.272, 9.738, 10.844], [8.157, 9.908, 6.352], [1.45, 4.651, 15.851], [4.162, 3.597, 8.339], [3.637, 3.224, 15.233], [5.525, 8.402, 11.647], [7.372, 3.883, 5.757], [3.384, 2.216, 7.94], [7.768, 0.681, 8.494], [3.17, 9.232, 7.245], [5.41, 7.195, 6.486], [4.071, 4.074, 9.866], [7.597, 5.714, 9.588], [0.63, 9.392, 12.314], [5.585, 6.609, 8.001], [2.811, 0.039, 6.351], [3.244, 1.12, 10.678], [9.612, 7.793, 6.766], [8.996, 4.578, 7.642], [4.389, 8.449, 6.554], [5.712, 3.369, 7.854], [4.263, 7.716, 12.444], [4.582, 9.85, 23.13], [7.56, 3.024, 17.832], [6.054, 9.851, 21.746], [3.169, 9.746, 19.463], [3.289, 8.108, 23.503], [8.574, 6.349, 21.551], [9.729, 5.694, 16.882], [7.514, 8.167, 19.978], [0.855, 8.149, 17.467], [8.577, 2.85, 21.552], [6.358, 4.513, 16.198], [4.582, 2.851, 23.133], [7.166, 4.603, 22.037], [2.15, 8.068, 19.956], [0.667, 4.578, 17.772], [6.049, 6.352, 21.743], [0.483, 1.1, 23.554], [0.482, 8.102, 23.556], [4.042, 1.802, 16.539], [9.798, 4.742, 19.354], [8.781, 2.854, 19.434], [7.563, 1.099, 19.897], [2.046, 4.512, 19.748], [3.328, 9.852, 21.545], [5.73, 8.099, 23.559], [9.784, 7.978, 18.802], [9.834, 2.85, 23.134], [1.73, 9.868, 18.066], [1.915, 4.605, 22.032], [2.339, 1.124, 19.909], [8.446, -0.29, 14.848], [8.459, 3.683, 14.919], [1.919, 1.103, 22.03], [0.798, 6.354, 21.741], [1.654, 6.366, 18.139], [7.169, 1.101, 22.039], [4.513, 0.031, 18.114], [9.775, -0.11, 17.646], [3.913, 6.671, 15.917], [8.595, 6.438, 19.382], [6.054, 2.852, 21.746], [7.338, 4.509, 19.932], [1.918, 8.103, 22.029], [0.803, 9.852, 21.74], [0.48, 4.602, 23.556], [5.727, 4.602, 23.559], [4.579, 4.721, 19.83], [3.344, 3.006, 19.469], [9.832, 6.351, 23.133], [8.58, 9.845, 21.553], [7.248, 6.189, 17.929], [10.125, 1.071, 19.82], [4.535, 8.126, 19.159], [8.594, -0.592, 19.407], [3.326, 2.853, 21.549], [9.837, 9.849, 23.132], [8.54, 4.603, 23.507], [8.543, 1.103, 23.508], [8.012, 5.876, 15.884], [3.286, 4.607, 23.502], [7.71, 7.825, 15.676], [5.906, 1.647, 15.803], [7.167, 8.101, 22.036], [3.322, 6.36, 21.547], [0.801, 2.853, 21.741], [3.29, 1.104, 23.502], [4.579, 6.353, 23.131], [5.73, 1.101, 23.559], [3.292, 6.326, 19.398], [10.248, 2.694, 17.911], [8.54, 8.1, 23.509], [5.992, 4.562, 18.352], [4.312, 5.79, 17.633], [2.138, 7.531, 15.91], [2.278, 2.463, 17.79], [8.656, 9.369, 16.315], [6.801, 8.551, 12.563], [9.299, 4.033, 13.254], [8.515, 8.35, 13.604], [2.127, 3.787, 14.361], [4.846, 2.832, 18.149], [5.316, 6.377, 14.498], [9.011, 6.176, 14.149], [5.552, 9.019, 17.854], [0.689, 1.099, 18.354], [2.811, 0.42, 15.744], [0.526, 4.593, 13.387], [9.622, 10.102, 12.334], [1.481, 10.007, 13.532], [1.414, 2.08, 14.234], [7.324, 9.639, 17.777], [2.94, 5.851, 13.925], [9.892, 4.309, 9.942], [0.693, 6.562, 14.482], [7.167, 2.886, 16.022]]}, "run_times": ["melt and quench of 2 cells with the learned potential PET-MAD, 64 runs (167 atoms): 2,597 to 5,814 s each on 4 vCPUs (AMD EPYC, Intel Xeon).", "r²SCAN relaxation in VASP, 128 runs (167 atoms): 1,083 to 16,173 s each on 16 vCPUs (AMD EPYC, Intel Xeon).", "HSE06 single point in VASP, 4 runs (167 atoms): 1,856 to 2,210 s each on 16 vCPUs (AMD EPYC, Intel Xeon)."]}